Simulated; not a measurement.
{"formula": "Zr3AuIn2", "space_group": "P4/mmm", "property": "surface energy and work function", "of": {"face": "(0 0 1)", "terminations": ["Zr, with Au at 1.98 Å beneath it as cut", "In, with Zr at 2.22 Å and In at 4.45 Å beneath it as cut"]}, "method": {"name": "r²SCAN on a slab", "program": "dft", "known_error": "In our r²SCAN tests, work functions were 0.2 eV too low on average and up to 0.7 (37 faces of 16 crystals), and five elements' mean surface energies within 21% of measurement; compounds' are untested."}, "notes": ["The surface stress is rough: in our test on one face of a metal, it went from 0.8 to 1.9 N/m with the mesh and the thickness.", "The cut breaks 40.6 Zr–In (3.14 Å) bonds per nm², for the two new faces together.", "The slab's two sides differ, so its energy and stress are their means, and any pair of numbers is in the order of the terminations.", "The slab is bare and stoichiometric. A learned potential (PET-OMat) chose its cut and starting positions, from which r²SCAN relaxed it, with its middle held. A reconstruction may have been missed, and no other thickness was tried.", "The values leave out spin–orbit coupling."], "structure": {"cell": {"a": 3.137, "c": 12.85}, "sites": [["Zr", "1a", 0, 0, 0], ["Zr", "2g", 0, 0, 0.3459], ["Au", "1d", 0.5, 0.5, 0.5], ["In", "2h", 0.5, 0.5, 0.173]], "relaxed_in": "r²SCAN", "starting_structure": "a calculated one from the Alexandria database", "slab": {"atoms": 6, "thickness_A": 12.8, "surface_cell": {"a": 3.14, "b": 3.14, "gamma": 90.0}}}, "values": {"mean_surface_energy_J_per_m2": 1.87, "work_function_eV": [4.1, 4.11], "mean_tensile_surface_stress_averaged_over_directions_N_per_m": 1.4, "outer_atoms_move_out_from_slab_middle_A": [{"Zr": -0.02}, {"In": -0.08}]}, "ground_state": {"method": "r²SCAN", "program": "dft", "energy_above_hull_meV_per_atom": 13, "magnetic_order": "none"}, "notes_on_the_results": {"notes": ["Another cut of this face gives 1.86 J/m², as the mean of its two sides."]}, "run_times": {"this_property": ["The learned potential PET-OMat, first guess at the structure, which DFT may not use (6 atoms): 9 s on 4 vCPUs (AMD EPYC).", "The learned potential PET-OMat, screening and relaxations of candidate slabs, 3 runs (at most 112 atoms): from 20 s (1 face) to 3.2 min (14 faces) on 16 vCPUs (AMD EPYC), summing to 4.7 min.", "r²SCAN relaxation in a fixed cell, 3 runs (cell with vacuum, 5 steps): from 65 s (30 atoms, 36 k-points) to 2.8 min (60 atoms, 24 k-points) on 16 vCPUs (Intel Xeon), summing to 5.2 min.", "r²SCAN relaxation in a fixed cell, 2 runs (6 atoms, 144 k-points, cell with vacuum): 39 s (4 steps) and 44 s (5 steps) on 4 vCPUs (Intel Xeon).", "r²SCAN single point, 4 runs: from 30 s (30 atoms, 72 k-points, cell with vacuum) to 2.2 min (60 atoms, 54 k-points, cell with vacuum) on 16 vCPUs, summing to 4.4 min.", "r²SCAN single point, 5 runs (6 atoms): from 48 s (324 k-points, cell with vacuum) to 2.6 min (1,872 k-points) on 4 vCPUs (Intel Xeon), summing to 7.2 min.", "Together these used 4.4 vCPU-hours.", "These runs were for 5 cuts of its faces together."]}}